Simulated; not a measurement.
{"formula": "Y3Ni2Ga2", "space_group": "Pbcm", "property": "relaxed structure and formation energy", "method": {"name": "r²SCAN", "program": "dft", "known_error": "On alloys and other crystals with few anions or none in our tests, it missed measured formation enthalpies by 0.05 eV per atom and volumes by 1.5% on average. Its competing phases and elements may have used any of our builds. Put on one zero, their energies agreed within 0.13 meV per atom in nine of ten, but about one magnetic run in fifty ended in another state."}, "notes": ["A learned potential took the relaxation's first steps, and DFT finished it. No distortion of lower symmetry was looked for, except any that an order of spins or orbitals brings, so the crystal may be unstable against one.", "The hull is built from a list of measured and predicted phases of these elements, in the same method. Most of those were relaxed by a learned potential and then loosely by DFT, which in a few left the potential's cell as it was.", "In our tests the cohesive energies of 22 transition metals missed by 0.4 eV per atom on average, and a compound carries its elements' errors in proportion.", "The states at the Fermi level are averaged over about 0.1 eV.", "A label such as Y1 counts that element's sites, in the structure's order.", "The formation energy is relative to hcp Y (ferromagnetic in r²SCAN, unlike the real metal; the moments lower that metal by about 40 meV per Y atom), ferromagnetic fcc Ni and α-Ga.", "Our list of phases has no other structure of this formula, so none was compared."], "values": {"formation_energy_eV_per_atom": -0.594, "energy_above_hull_meV_per_atom": 20, "cohesive_energy_eV_per_atom": 4.5, "band_gap_eV": 0.0, "states_at_fermi_level_per_eV_per_atom": 0.76, "unenhanced_sommerfeld_coefficient_mJ_per_K2_per_mol_of_atoms": 1.79, "density_g_per_cm3": 6.25, "volume_Å3_per_atom": 19.87, "magnetic_order": "none", "dimensions_of_bonding": 3, "is_polar": false, "nearest_neighbours_Å": {"Ni–Ga": 2.46, "Y–Ni": 2.78, "Y–Ga": 2.94}, "neighbours": {"Y1": "5 Ga at 2.94 to 3.22 Å, 4 Ni (2 at 3.03 and 2 at 3.06 Å) and 6 Y (2 at 3.51, 2 at 3.58 and 2 at 3.60 Å)", "Y2": "4 Ni at 2.78 to 3.12 Å, 5 Ga at 3.02 to 3.27 Å and 5 Y at 3.45 to 3.60 Å", "Ni": "3 Ga (1 at 2.46, 1 at 2.52 and 1 at 2.53 Å), 1 Ni at 2.73 Å and 6 Y at 2.78 to 3.12 Å", "Ga1": "4 Ni (2 at 2.52 and 2 at 2.53 Å) and 8 Y at 3.21 to 3.27 Å [distorted icosahedron]", "Ga2": "2 Ni at 2.46 Å (114° apart) and 7 Y at 2.94 to 3.03 Å"}, "lowest_mixture_of_other_formulas": [{"formula": "Y2Ni2Ga", "space_group": "Immm", "share_of_atoms": 0.714, "formation_energy_eV_per_atom": -0.554, "structure_is_from": "the Materials Project"}, {"formula": "YGa", "space_group": "Cmcm", "share_of_atoms": 0.286, "formation_energy_eV_per_atom": -0.764, "structure_is_from": "the Materials Project"}], "energy_above_that_mixture_meV_per_atom": 20}, "structure": {"cell": {"a": 5.48, "b": 7.886, "c": 12.872}, "sites": [["Y", "4d", 0.1422, 0.2465, 0.25], ["Y", "8e", 0.3493, 0.6028, 0.0994], ["Ni", "8e", 0.1242, 0.534, 0.5898], ["Ga", "4c", 0.1438, 0.25, 0], ["Ga", "4d", 0.3483, 0.8963, 0.25]], "relaxed_in": "r²SCAN", "before_relaxation": {"source": "a calculated one from the Alexandria database", "space_group": "Pbcm", "cell": {"a": 5.509, "b": 7.922, "c": 12.982}, "sites": [["Y", "4d", 0.1417, 0.2454, 0.25], ["Y", "8e", 0.3504, 0.6022, 0.1002], ["Ni", "8e", 0.1264, 0.5338, 0.5897], ["Ga", "4c", 0.1461, 0.25, 0], ["Ga", "4d", 0.3516, 0.8945, 0.25]]}}, "notes_on_the_results": {"notes": ["The relaxed crystal is itself among the listed phases, one built by analogy with a form of Pr₃Ni₂Ga₂.", "No lower state came from starting with parallel or opposed spins."]}, "run_times": {"relaxation_and_ground_state": ["The learned potential PET-OMat, first guess at the structure, which DFT may not use (28 atoms): 10 s on 4 vCPUs (Intel Xeon).", "r²SCAN single point (28 atoms, 24 k-points, spin-polarised): 1.9 min on 4 vCPUs (Intel Xeon).", "r²SCAN single point, 14 runs: from 12 s (28 atoms, 60 k-points, light settings) to 2.0 min (56 atoms, 36 k-points, spin-polarised, light settings) on 16 vCPUs (Intel Xeon), summing to 14 min.", "r²SCAN relaxation (28 atoms, 105 k-points, 5 steps): 40 s on 16 vCPUs (Intel Xeon).", "r²SCAN single point with band energies (28 atoms, 105 k-points, bands at 107 k-points): 84 s on 16 vCPUs (Intel Xeon).", "Together these used 4.5 vCPU-hours."]}}